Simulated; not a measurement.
{"formula": "C7H5CaNO5", "space_group": "P2_1/c", "property": "one free layer's structure and bands, and the energy to peel it off the crystal", "method": {"name": "r²SCAN+rVV10, with HSE06 for the gap that is marked so", "program": "dft", "known_error": "In our tests its exfoliation energies lay within the wide scatter of measurements for three crystals and 35% under the one measurement for a fourth, the gaps of 11 monolayers were on average a fifth narrower than tunnelling spectra give on a substrate (which itself narrows them), and the ionisation energies of three dichalcogenides were within 0.15 eV of the usual values on a substrate, so that with the narrow gaps their affinities came out 0.4 to 0.6 eV too large, while wide-gap BN's ionisation energy was 1.5 eV too small. Those tests were all without HSE06."}, "notes": ["Energies are for each Å² that the layer has in the crystal.", "The layers touch through hydrogen atoms and may be held by hydrogen bonds, which hold none of the crystals in our tests.", "The layer's values leave out spin–orbit coupling.", "The shortest contact between the crystal's layers is N–H.", "The layer was relaxed with about 14 Å of vacuum between its images, keeping its symmetry, and wasn't tested for distortions or unstable vibrations. Its cell is converged to about 0.3% by its stress, with any steps made between relaxations in fixed cells.", "The space group and the ground state are the bulk crystal's, as are the sizes of the errors in the later notes, though their warnings about the method hold for the layer too.", "The remaining notes are on the crystal's structure and ground state.", "The gap in r²SCAN+rVV10 is typically 20 to 30% too narrow, by our tests."], "caution": "Some of these results are doubtful; see the notes after them.", "values": {"exfoliation_energy_meV_per_Å2": 24.7, "exfoliation_energy_meV_per_atom": 25, "exfoliation_energy_without_relaxing_the_layer_meV_per_Å2": 33.9, "layer_band_gap_eV": 3.75, "layer_gap_is_direct": true, "layer_valence_top_at": "Γ", "layer_conduction_bottom_at": "Γ", "layer_band_gap_hse06_eV": 4.96, "layer_ionisation_energy_eV": 7.11, "layer_electron_affinity_eV": 3.36, "layer_magnetic_order": "none", "layer_thickness_between_outermost_nuclei_Å": 11.72, "layer_strain_when_freed_percent": {"least": -5.9, "greatest": -0.1}, "layer_spacing_in_the_crystal_Å": 10.79, "shortest_contact_between_layers_Å": 1.75}, "structure": {"free_layer": {"layer_group_in_its_standard_setting": "p2_1/b11", "cell": {"a": 7.802, "b": 9.328, "gamma": 90.0}, "columns": ["element", "x", "y", "height_Å"], "atoms": [["Ca", 0.0618, 0.1591, -1.028], ["Ca", 0.5618, 0.3409, -1.028], ["Ca", 0.4382, 0.6591, 1.028], ["Ca", 0.9382, 0.8409, 1.028], ["C", 0.2152, 0.8119, -5.131], ["C", 0.7152, 0.6881, -5.131], ["C", 0.3815, 0.0073, -4.734], ["C", 0.8815, 0.4927, -4.734], ["C", 0.1872, 0.7899, -3.777], ["C", 0.6872, 0.7101, -3.777], ["C", 0.3578, 0.9977, -3.349], ["C", 0.8578, 0.5024, -3.349], ["C", 0.2587, 0.8843, -2.855], ["C", 0.7587, 0.6157, -2.855], ["C", 0.4382, 0.1085, -2.482], ["C", 0.9382, 0.3915, -2.482], ["C", 0.2425, 0.8476, -1.391], ["C", 0.7425, 0.6524, -1.391], ["C", 0.2575, 0.3476, 1.391], ["C", 0.7575, 0.1524, 1.391], ["C", 0.0618, 0.6085, 2.482], ["C", 0.5618, 0.8915, 2.482], ["C", 0.2413, 0.3843, 2.855], ["C", 0.7413, 0.1157, 2.855], ["C", 0.1422, 0.4977, 3.349], ["C", 0.6422, 0.0024, 3.349], ["C", 0.3128, 0.2899, 3.777], ["C", 0.8128, 0.2101, 3.777], ["C", 0.1185, 0.5073, 4.734], ["C", 0.6185, 0.9927, 4.734], ["C", 0.2848, 0.3119, 5.131], ["C", 0.7848, 0.1881, 5.131], ["O", 0.0811, 0.3387, -2.798], ["O", 0.5811, 0.1613, -2.798], ["O", 0.3864, 0.4771, -2.489], ["O", 0.8864, 0.0229, -2.489], ["O", 0.3574, 0.1509, -1.451], ["O", 0.8574, 0.3491, -1.451], ["O", 0.3311, 0.7423, -1.03], ["O", 0.8311, 0.7577, -1.03], ["O", 0.143, 0.9175, -0.642], ["O", 0.643, 0.5825, -0.642], ["O", 0.357, 0.4175, 0.642], ["O", 0.857, 0.0825, 0.642], ["O", 0.1689, 0.2423, 1.03], ["O", 0.6689, 0.2577, 1.03], ["O", 0.1426, 0.6509, 1.451], ["O", 0.6426, 0.8491, 1.451], ["O", 0.1136, 0.9771, 2.489], ["O", 0.6136, 0.5229, 2.489], ["O", 0.4189, 0.8387, 2.798], ["O", 0.9189, 0.6613, 2.798], ["N", 0.3122, 0.9179, -5.615], ["N", 0.8123, 0.5821, -5.615], ["N", 0.1878, 0.4179, 5.615], ["N", 0.6877, 0.0821, 5.615], ["H", 0.1589, 0.7399, -5.862], ["H", 0.6589, 0.7601, -5.862], ["H", 0.4604, 0.0934, -5.127], ["H", 0.9604, 0.4066, -5.127], ["H", 0.111, 0.6996, -3.444], ["H", 0.611, 0.8004, -3.444], ["H", 0.2752, 0.4371, -2.743], ["H", 0.7752, 0.0629, -2.743], ["H", 0.3648, 0.5733, -2.154], ["H", 0.8648, 0.9267, -2.154], ["H", 0.1352, 0.0733, 2.154], ["H", 0.6352, 0.4267, 2.154], ["H", 0.2248, 0.9371, 2.743], ["H", 0.7248, 0.5629, 2.743], ["H", 0.389, 0.1996, 3.444], ["H", 0.889, 0.3004, 3.444], ["H", 0.0396, 0.5934, 5.127], ["H", 0.5396, 0.9066, 5.127], ["H", 0.3411, 0.2399, 5.862], ["H", 0.8411, 0.2601, 5.862]], "relaxed_in": "r²SCAN+rVV10"}, "bulk_crystal": {"cell": {"a": 11.187, "b": 9.909, "c": 7.814, "beta": 105.36}, "sites": [["Ca", "4e", 0.0983, 0.1569, 0.4848], ["C", "4e", 0.1086, 0.6273, 0.7833], ["C", "4e", 0.2268, 0.1098, 0.1432], ["C", "4e", 0.2469, 0.61, 0.8159], ["C", "4e", 0.2995, 0.5076, 0.7364], ["C", "4e", 0.3252, 0.7086, 0.9127], ["C", "4e", 0.426, 0.5139, 0.7503], ["C", "4e", 0.4509, 0.7023, 0.9248], ["O", "4e", 0.0532, 0.5688, 0.8836], ["O", "4e", 0.0611, 0.7038, 0.6579], ["O", "4e", 0.1395, 0.1547, 0.2022], ["O", "4e", 0.2569, 0.1636, 0.0148], ["O", "4e", 0.2666, 0.0584, 0.6957], ["N", "4e", 0.5008, 0.6083, 0.8419], ["H", "4e", 0.2695, 0.0878, 0.8162], ["H", "4e", 0.2879, 0.7102, 0.4758], ["H", "4e", 0.3481, 0.0832, 0.6768], ["H", "4e", 0.4688, 0.0625, 0.1864], ["H", "4e", 0.5152, 0.7246, 0.5026]], "relaxed_in": "r²SCAN+rVV10", "starting_structure": "a measured one from the Crystallography Open Database"}}, "ground_state": {"method": "r²SCAN+rVV10", "program": "dft", "energy_above_hull_meV_per_atom": 181, "magnetic_order": "none"}, "notes_on_the_results": {"notes": ["The layer changes its shape when it's freed, with atoms moving by up to 2.3 Å.", "Where the edges lie is less sure than the gap, since other valleys may come close.", "In HSE06, by the DFT code, at the same positions and without spin–orbit coupling, the layer's gap is 4.96 eV, direct or nearly so. The crystal's gap in HSE06 is 5.12 eV."]}, "run_times": {"this_property": ["r²SCAN+rVV10 single point, 9 runs (76 atoms): from 9 s (3×3×3 k-mesh) to 17 s (9 k-points, cell with vacuum) on 16 vCPUs (AMD EPYC), summing to 2.1 min.", "r²SCAN+rVV10 relaxation in a fixed cell, 8 runs (76 atoms): from 27 s (3×3×3 k-mesh, 9 steps) to 1.9 min (9 k-points, cell with vacuum, 27 steps) on 16 vCPUs (AMD EPYC), summing to 6.4 min.", "r²SCAN+rVV10 single point with band energies, 2 runs (76 atoms, 9 k-points, cell with vacuum): 41 s (bands at 19 k-points) and 44 s (bands at 25 k-points) on 16 vCPUs (AMD EPYC).", "HSE06 single point with band energies, 2 runs (76 atoms): 26 s (6 k-points, bands at 2 k-points) and 59 s (4 k-points, bands at 1 k-point, cell with vacuum) on 32 vCPUs (AMD EPYC).", "Together these used 3.4 vCPU-hours."]}}